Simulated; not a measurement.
{"material": "amorphous Si₂₁Sb₁₅Te₆₄", "nominal_atomic_percent": {"Sb": 15.0, "Si": 21.0, "Te": 64.0}, "how_its_cells_were_made": "A learned potential (a NEP) cooled 6 melts of about 100 atoms (starting temperature 1200 K) at 0.7 K/ps, under 0.3 GPa, and another, PET-MAD, annealed them. VASP, in r²SCAN+rVV10 without spin, then relaxed each glass's atoms and volume at 0 K. The melts were cooled under a load, which was chosen to bring six trial glasses near their measured densities. So fast a quench leaves more disorder than a real glass has, and the composition may really crystallise or unmix.", "cell": "Number 2 of 6. One cell's values scatter about the glass's.", "atoms_in_the_cell": {"Sb": 14, "Si": 21, "Te": 63}, "structure": {"method": "A learned potential's quench, last relaxed in r²SCAN+rVV10 by our DFT code.", "cubic_cell_side_angstrom": 15.175, "positions_angstrom": {"Sb": [[8.99, 5.26, 2.87], [5.99, 1.05, 12.87], [13.36, 10.78, 0.19], [1.67, 9.87, 3.55], [7.75, 7.27, 7.81], [9.4, 2.56, 8.63], [0.03, 1.49, 8.03], [14.28, 7.63, 11.84], [7.8, 12.08, 12.67], [11.86, 10.86, 6.76], [6.52, 14.6, 6.93], [8.66, 13.24, 2.83], [6.08, 7.57, 11.75], [4.46, 4.58, 9.15]], "Si": [[3.87, 11.99, 11.88], [1.69, 0.3, 4.68], [0.87, 11.17, 12.52], [0.29, 2.7, 1.87], [8.32, 1.41, 4.31], [9.83, 14.09, 9.18], [11.31, 0.84, 12.06], [2.28, 3.11, 13.73], [3.78, 2.94, 0.33], [14.0, 4.5, 14.08], [8.85, 8.64, 14.64], [5.09, 9.76, 5.26], [14.3, 7.49, 4.79], [13.92, 11.74, 11.8], [11.04, 6.17, 6.65], [3.45, 12.94, 3.52], [14.59, 5.44, 8.07], [5.72, 4.27, 0.42], [12.35, 12.49, 3.61], [13.74, 2.23, 13.62], [4.31, 8.19, 8.41]], "Te": [[9.21, 14.46, 5.39], [6.91, 8.12, 1.05], [13.87, 12.67, 9.47], [2.36, 10.31, 10.68], [10.31, 2.88, 3.82], [0.63, 9.59, 14.48], [4.01, 8.18, 3.65], [14.64, 1.14, 3.68], [14.55, 12.06, 2.44], [11.92, 6.76, 4.36], [5.33, 13.37, 10.4], [9.82, 2.74, 11.44], [4.39, 0.51, 15.12], [8.87, 7.91, 12.25], [12.33, 4.31, 7.79], [7.5, 9.2, 5.68], [11.51, 1.49, 14.52], [1.64, 13.03, 5.33], [0.56, 5.67, 5.81], [2.84, 11.58, 1.5], [13.75, 1.09, 11.39], [5.38, 10.79, 13.52], [12.99, 13.4, 5.87], [1.14, 5.39, 13.7], [4.93, 6.63, 15.03], [0.1, 7.75, 2.44], [7.71, 0.38, 9.43], [6.35, 4.2, 2.86], [11.35, 0.6, 8.03], [12.35, 9.76, 11.92], [13.45, 13.16, 13.86], [10.89, 7.75, 0.65], [14.34, 7.77, 9.0], [5.66, 12.13, 4.46], [3.09, 6.84, 10.21], [6.2, 9.42, 9.59], [0.65, 1.3, 14.87], [14.53, 9.65, 6.01], [2.4, 1.92, 6.54], [10.74, 10.63, 4.14], [7.39, 3.32, 14.01], [3.42, 10.2, 7.15], [4.94, 6.29, 6.82], [3.98, 0.15, 8.57], [9.13, 11.97, 8.16], [2.07, 13.29, 13.1], [10.65, 13.62, 11.49], [1.11, 14.22, 9.11], [7.36, 0.52, 2.18], [12.39, 5.65, 12.54], [0.76, 3.86, 9.53], [13.51, 4.27, 1.45], [10.58, 8.11, 8.18], [9.33, 11.11, 14.86], [2.55, 3.69, 2.43], [7.93, 14.46, 14.18], [3.21, 2.34, 11.61], [6.92, 5.16, 10.4], [3.73, 0.27, 3.23], [6.54, 2.13, 6.02], [10.02, 5.18, 0.21], [11.23, 14.07, 2.02], [8.77, 5.14, 6.21]]}}, "density": {"method": "The volume that VASP's r²SCAN+rVV10 gave after the learned potential's quench.", "known_error": "It was about 4% under the measured density in 32 chalcogenide glasses and films.", "g_per_cm3": 4.91}, "thermal_conductivity": {"method": "Calculated by the harmonic theory of Allen and Feldman, in r²SCAN+rVV10 without spin, by our plane-wave PAW DFT code. That relaxed the cell's atoms again at its volume, to 0.003 eV/Å, and found its force constants by perturbation theory, at 300 eV and Γ. They were interpolated to 4×4×4 wavevectors, with the long-ranged forces of the Born charges. A mode's diffusivity sums its couplings to the others by the heat flux, and we gave that sum's delta function a Gaussian's standard deviation of 0.31 meV, which is four spacings of the lower half of the modes. The modes have Bose–Einstein statistics, and the structure is frozen at every temperature. Anharmonicity, the long free paths of sound waves, any electrons' heat and a film's interfaces are left out.", "known_error": "It usually reads low, and it failed its check on changes. For about 35 chalcogenide glasses and films at room temperature, it gave a median of about 0.75 of the measured value, and 0.6 to 1.15 for eight in ten. Most bulk selenides read about 0.7, as did Ge₂Sb₂Te₅, the best-measured film, while one laboratory's films and two Te-rich glasses mostly read high. It followed the changes among bulk Ge–Ga–Se glasses, but among like tellurides it did worse than assuming none. Other temperatures are unchecked, and many such glasses soften or crystallise below 600 K.", "at_300_k_w_per_m_k": 0.119, "along_x_y_and_z_at_300_k_w_per_m_k": [0.12, 0.111, 0.126], "by_temperature_w_per_m_k": {"100 K": 0.111, "150 K": 0.115, "200 K": 0.117, "250 K": 0.118, "300 K": 0.119, "400 K": 0.12, "500 K": 0.12, "600 K": 0.12}}, "dielectric_response": {"method": "Perturbation theory in r²SCAN+rVV10 by our DFT code, on one shifted k-point, with the ions' part from the harmonic modes at Γ. One soft mode can dominate that part in a cell.", "known_error": "These weren't checked against measurements, and defect levels in a quenched cell's gap can inflate them. In 99 chalcogenide cells the electronic constant was a median 6% above that of a method in VASP, and the static one 9%.", "electronic_dielectric_constant": 11.0, "static_dielectric_constant": 20.5, "mean_born_charges_e": {"Sb": 2.86, "Si": 1.88, "Te": -1.26}}, "run_times": ["r²SCAN+rVV10 relaxation, perturbation theory with a field and Allen–Feldman sums in our DFT code (98 atoms): 1,064 s on 16 vCPUs (AMD EPYC)."]}